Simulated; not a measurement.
{"series": "La at the interfaces of Mo (bcc)", "what_changes": "the other material or the faces that meet", "about": "These values are gathered from the members' own records, and the series may have further members that aren't given here. A pair of members is compared in the methods that have both. The methods disagree on it if two put it in opposite orders, each by more than any stated margin, and it's otherwise too close to tell if one is within that margin. Signs are counted likewise. A percentage is null where the mean size is within the margin. Agreement between methods doesn't show that they're right.", "quantities": [{"quantity": "segregation energy, in eV: the guest's lowest form at the interface less its lowest in the bulk, so negative where it's bound", "methods_and_checks": ["r²SCAN relaxations, from a learned potential's search, with the other methods as single points on those structures, scaled to their own lattices. They're at 0 K, with one guest in a small periodic cell. In our tests on 6 cases at interfaces, twice the area moved the lowest segregation energy by 0.04 eV on average (8% of the mean size, and at most 0.11 eV), and the change in the work of separation by 0.07 eV on average (8% of the mean size, and at most 0.18 eV). Harder searches on other potentials found a form over 0.05 eV lower, in the bulk or at the interface, in none of 20 random cases, and on the faces in 4 of 20. None of those tests had a compound wire or SiO2. Too few measurements could be compared to pass or fail our segregation energies at interfaces. Against the only one, a loosely measured enthalpy at Al's interface with Al₂O₃, r²SCAN bound the guest too weakly, by 57% of the measured size."], "members": [{"member": "coincidence interface of Mo(110) with Al-terminated α-Al2O3(0001)", "note": "A form at the interface that relaxed about 0.8 eV lower isn't counted, since in it the materials mixed.", "r²SCAN": -4.0, "PBEsol": -3.25, "RPBE": -3.64}, {"member": "coincidence interface of Mo(001) with TiN(001)", "r²SCAN": -3.19, "PBEsol": -2.99, "RPBE": -3.01}], "agreement": {"margin": 0.05, "all methods": {"on_each_member's_sign": {"agree": 2, "disagree": 0}, "on_each_pair's_order": {"agree": 1, "disagree": 0}}, "PBEsol against r²SCAN": {"on_each_member's_sign": {"agree": 2, "disagree": 0}, "on_each_pair's_order": {"agree": 1, "disagree": 0}, "mean_difference": 0.475, "mean_absolute_difference_as_percent_of_the_mean_size": 13.2, "mean_absolute_difference_in_changes_between_members_as_percent_of_their_mean_size": 67.9}, "RPBE against r²SCAN": {"on_each_member's_sign": {"agree": 2, "disagree": 0}, "on_each_pair's_order": {"agree": 1, "disagree": 0}, "mean_difference": 0.27, "mean_absolute_difference_as_percent_of_the_mean_size": 7.5, "mean_absolute_difference_in_changes_between_members_as_percent_of_their_mean_size": 22.2}}}, {"quantity": "change in the ideal work of separation, in eV for each guest, when the interface is parted into two free faces, with the guest on the face of the wire", "methods_and_checks": ["r²SCAN relaxations, from a learned potential's search, with the other methods as single points on those structures, scaled to their own lattices. They're at 0 K, with one guest in a small periodic cell. In our tests on 6 cases at interfaces, twice the area moved the lowest segregation energy by 0.04 eV on average (8% of the mean size, and at most 0.11 eV), and the change in the work of separation by 0.07 eV on average (8% of the mean size, and at most 0.18 eV). Harder searches on other potentials found a form over 0.05 eV lower, in the bulk or at the interface, in none of 20 random cases, and on the faces in 4 of 20. None of those tests had a compound wire or SiO2. This sort missed its lab check, of the sign of a guest's effect on adhesion. With the guest in the lowest form that counted on either face, r²SCAN (in some cases r²SCAN+rVV10) had the right sign in 12 of 13 cases where it lowers a measured adhesion, and in 6 of 11 where it raises one (3 of 11 before we found values on oxides' faces unsound, and stopped counting them). With the guest kept on the wire's face those were 9 of 13 and 9 of 11. Most of the measurements are loose, and a bare face can be far more reactive than a real one."], "members": [{"member": "coincidence interface of Mo(110) with Al-terminated α-Al2O3(0001)", "note": "A form at the interface that relaxed about 0.8 eV lower isn't counted, since in it the materials mixed."}, {"member": "coincidence interface of Mo(001) with TiN(001)", "r²SCAN": -2.38, "PBEsol": -2.13, "RPBE": -2.14}]}]}